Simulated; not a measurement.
{"formula": "TlEu2Se3", "space_group": "Immm", "property": "electric field gradients and quadrupole couplings", "method": {"name": "r²SCAN+rVV10", "program": "dft", "known_error": "In our tests on 74 crystals, none a known magnet or with a U, 83 quadrupole couplings lay typically 10% from the measured ones, but small ones can be far off, and in four salts with nearly degenerate d orbitals Fe's Mössbauer splittings were mostly 1.6 to 3 times too large."}, "notes": ["The gradients are for atoms at rest. Vzz is the tensor's principal value of largest size. A coupling is the size of eQVzz/h, for the isotope's tabulated quadrupole moment Q (Stone, IAEA, INDC(NDS)-0833, 2021). A site's number counts its element's sites in the structure's order.", "Spin–orbit coupling is left out, which can move the gradients at and beside Tl and Eu. In our tests it moved some heavy elements' by next to nothing, and Bi's in Bi₂Se₃ by over half.", "We haven't compared a gradient at Eu with measurement, so the known error doesn't cover it.", "We haven't compared a gradient at Tl with measurement, so the known error doesn't cover it.", "The gradients are those of the magnetic state, whose order, uneven filling of the orbitals or slight distortion can give a site a gradient or an asymmetry that the structure's symmetry forbids. Where it makes a site's atoms differ, the largest is given. An NQR line leaves out the hyperfine field of that order, which would split it.", "The remaining notes are on the crystal's structure and ground state.", "r²SCAN puts Eu's filled 4f levels too high, which narrows the gap of a compound of divalent Eu or closes it, and its volume can be 5% too small."], "caution": "Some of these results are doubtful; see the notes after them.", "values": {"sites": {"Tl": {"Vzz_1e21_V_per_m2": -17.7, "asymmetry": 0.2}, "Eu": {"Vzz_1e21_V_per_m2": -1.61, "asymmetry": 0.89, "Vzz_axis": "along a", "isotope": "151Eu", "quadrupole_coupling_size_MHz": 35.1, "highest_NQR_line_MHz": 9.46}, "Se1": {"Vzz_1e21_V_per_m2": 17.6, "asymmetry": 0.07}, "Se2": {"Vzz_1e21_V_per_m2": 3.66, "asymmetry": 0.21}}}, "structure": {"cell": {"a": 4.326, "b": 6.03, "c": 13.277}, "sites": [["Tl", "2a", 0, 0, 0], ["Eu", "4i", 0, 0, 0.3359], ["Se", "2d", 0.5, 0, 0.5], ["Se", "4j", 0.5, 0, 0.1831]], "relaxed_in": "r²SCAN+rVV10", "starting_structure": "a guess, made by putting other elements into another crystal's structure, and relaxing or resizing it with learned potentials"}, "ground_state": {"method": "r²SCAN+rVV10", "program": "dft", "energy_above_hull_meV_per_atom": 5, "magnetic_order": "ferromagnetic", "kind_of_order_is_decided_in_this_method": false}, "notes_on_the_results": {"notes": ["At Tl, Se1 and Se2, a coarser mesh of k-points may change the gradient by up to a quarter, or by 0.04 × 10²¹ V/m² where it is small.", "Where the asymmetry is near 1, Vzz's sign and axis say little.", "The remaining notes are on the crystal's structure and ground state.", "The magnetic order is undecided, since the lowest states are too close to rank with confidence.", "r²SCAN+rVV10 can choose the wrong magnetic order in a metal."]}, "run_times": {"this_property": ["r²SCAN+rVV10 single point with electric field gradients, 2 runs (6 atoms, spin-polarised): 92 s (1,125 k-points) and 1.8 min (2,560 k-points) on 16 vCPUs (Intel Xeon)."]}}